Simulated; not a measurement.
{"formula": "KNH2", "space_group": "P2_1/m", "property": "electric field gradients and quadrupole couplings", "method": {"name": "r²SCAN+rVV10", "program": "dft", "known_error": "In our tests on 74 crystals, 83 quadrupole couplings of various elements lay typically 10% from the measured ones, and within 25% four times in five, though small ones can be far off."}, "notes": ["The gradients are for atoms at rest. Vzz is the tensor's principal value of largest size. A coupling is the size of eQVzz/h, for the isotope's tabulated quadrupole moment Q (Stone, IAEA, INDC(NDS)-0833, 2021).", "Our tests had no ²H, and no ¹⁴N in a molecule. Where water or a CH₃, NH₃ or NH₄ group turns, a measured coupling is an average, and can be far smaller.", "The remaining notes are on the crystal's structure and ground state.", "The gap in r²SCAN+rVV10 is typically 20 to 30% too narrow, by our tests."], "caution": "Some of these results are doubtful; see the notes after them.", "structure": {"cell": {"a": 4.508, "b": 3.71, "c": 6.1, "beta": 95.49}, "sites": [["K", "2e", 0.2229, 0.25, 0.3088], ["N", "2e", 0.275, 0.25, 0.7665], ["H", "4f", 0.3028, 0.0377, 0.874]], "relaxed_in": "r²SCAN+rVV10", "starting_structure": "a measured one from the Crystallography Open Database"}, "values": {"sites": {"K": {"Vzz_1e21_V_per_m2": 0.17, "asymmetry": 0.99, "isotope": "39K", "quadrupole_coupling_size_MHz": 0.248, "highest_NQR_line_MHz": 0.143}, "N": {"Vzz_1e21_V_per_m2": -7.73, "asymmetry": 0.76, "Vzz_axis": "at 89° to the line to its nearest atom, an H", "isotope": "14N", "quadrupole_coupling_size_MHz": 3.82, "highest_NQR_line_MHz": 3.59}, "H": {"Vzz_1e21_V_per_m2": 3.78, "asymmetry": 0.13, "isotope": "2H", "quadrupole_coupling_size_MHz": 0.261, "highest_NQR_line_MHz": 0.204}}}, "ground_state": {"method": "r²SCAN+rVV10", "program": "dft", "energy_above_hull_meV_per_atom": 0, "magnetic_order": "none"}, "notes_on_the_results": {"notes": ["By Löwdin's projections, N's p orbital along the axis of Vzz holds 1.84 electrons, and the two across it 1.38 each on average. These counts move charge from anions to cations, so they compare only between sites with like neighbours, and to about 0.03 electron. In our tests such counts followed large changes of a gradient, but not always those of about 10%.", "Where the asymmetry is near 1, Vzz's sign and axis say little.", "The remaining notes are on the crystal's structure and ground state.", "Its volume ends 8% smaller than in the measured structure from which it began. The calculation leaves out thermal and zero-point expansion.", "Learned potentials relaxed some other structures of this formula and put them higher, and DFT didn't calculate them, so one may still be lower."]}, "run_times": {"this_property": ["r²SCAN+rVV10 single point with electric field gradients (8 atoms, 350 k-points): 7 s on 4 vCPUs (AMD EPYC).", "r²SCAN+rVV10 single point (8 atoms, 350 k-points): 9 s on 4 vCPUs (AMD EPYC).", "Together these used 64 vCPU-seconds."]}}